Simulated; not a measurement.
{"formula": "RuAsP", "space_group": "P2/m", "property": "lattice thermal conductivity", "of": {"temperature_K": 300}, "method": {"name": "the phonons' Boltzmann equation with three-phonon, four-phonon and isotope scattering, and wave-like tunnelling between branches, on forces from r²SCAN", "program": "The DFT code, phono3py 4.13 and FourPhonon 1.3, with our own scripts for the force constants", "known_error": "In our test of r²SCAN near 300 K on 44 crystals that are bonded in three dimensions, it lay typically 13% above single crystals' measured values and 50% above polycrystals', and one in ten was off by a factor of 2."}, "notes": ["As and P are ordered here on sites with like surroundings, over which a real sample may mix them at random. The conductivity is the ordered model's. Scattering by disorder is left out, so the disordered alloy's may be several times lower, above all where it mixes unlike masses.", "The conductivity is a mean over directions, for the perfect lattice as it is at 0 K, whether or not that survives to this temperature.", "The force constants were fitted to the forces in 244 randomly displaced supercells, with Born charges found by perturbation theory with r²SCAN.", "The strongest bonds set the cubic forces' share, which says little of a loosely held atom.", "The carriers' medians are weighted by the heat that each mode carries, and that of the free path needn't be the product of the other two. These medians follow whichever modes still carry the heat, so more scattering can raise them.", "Branches are counted from the lowest at each wavevector.", "The phonons' mesh has 2,079 wavevectors, and a listed mode's share of the heat is that of all its equivalent wavevectors together. The modes nearest Γ also stand for the longer waves that the mesh misses, so their shares, and those of the lowest frequencies, depend on the mesh.", "The grains' walls are taken to scatter every phonon. The values by axis within one grain include tunnelling.", "An element's sites are numbered in the order in which the structure lists them.", "Wavevectors q are in the reciprocal axes of the conventional cell."], "caution": "The crystal's structure or ground state is in some doubt; see the notes after the results.", "structure": {"cell": {"a": 5.278, "b": 2.952, "c": 6.059, "beta": 91.67}, "sites": [["Ru", "1a", 0, 0, 0], ["Ru", "1h", 0.5, 0.5, 0.5], ["As", "2m", 0.1709, 0, 0.6347], ["P", "2n", 0.3358, 0.5, 0.1261]], "relaxed_in": "r²SCAN", "starting_structure": "a calculated one from the Materials Project"}, "values": {"conductivity_W_per_m_K": 28, "conductivity_by_axis_W_per_m_K": {"a": 28, "b": 29, "c": 28}, "principal_conductivities_W_per_m_K": [20, 29, 35], "isotopically_pure_conductivity_W_per_m_K": 30, "conductivity_in_100_nm_grains_W_per_m_K": 16, "conductivity_by_axis_within_one_100_nm_grain_W_per_m_K": {"a": 14, "b": 17, "c": 16}, "frequency_below_which_heat_is_carried_in_100_nm_grains_cm-1": {"50%": 139, "90%": 252}, "percent_of_heat_by_the_lowest_three_branches_in_100_nm_grains": 57, "lattice_thermal_diffusivity_mm2_per_s": 12, "isochoric_heat_capacity_MJ_per_m3_K": 2.31, "heat_carriers": {"median_free_path_nm": 69, "median_speed_km_per_s": 3.5, "median_lifetime_ps": 18, "percent_of_heat_capacity_that_carries_half_the_heat": 2.3}, "frequency_below_which_heat_is_carried_cm-1": {"50%": 102, "90%": 230}, "percent_of_heat_by_frequency_cm-1": {"0 to 50": 19, "50 to 100": 30, "100 to 150": 22, "150 to 200": 11, "200 to 250": 12, "250 to 300": 4, "over 300": 2}, "percent_of_heat_by_branch": {"1": 27, "2": 22, "3": 24, "4": 4, "5": 3, "6": 4, "7 to 18": 16}, "modes_that_carry_the_most_heat": [{"branch": 3, "at": "q = (1/11, 0, 0)", "equivalent_wavevectors": 2, "frequency_cm-1": 40, "speed_km_per_s": 6.9, "lifetime_ps": 140, "percent_of_heat": 1.9}, {"branch": 1, "at": "q = (0, 0, 1/9)", "equivalent_wavevectors": 2, "frequency_cm-1": 21, "speed_km_per_s": 3.5, "lifetime_ps": 420, "percent_of_heat": 1.6}, {"branch": 3, "at": "q = (0, 1/21, 0)", "equivalent_wavevectors": 2, "frequency_cm-1": 33, "speed_km_per_s": 6.1, "lifetime_ps": 160, "percent_of_heat": 1.6}, {"branch": 1, "at": "q = (0, 1/21, 0)", "equivalent_wavevectors": 2, "frequency_cm-1": 19, "speed_km_per_s": 3.5, "lifetime_ps": 480, "percent_of_heat": 1.6}, {"branch": 1, "at": "q = (1/11, 1/21, 0)", "equivalent_wavevectors": 4, "frequency_cm-1": 30, "speed_km_per_s": 3.8, "lifetime_ps": 190, "percent_of_heat": 1.3}, {"branch": 3, "at": "q = (0, 1/21, 1/9)", "equivalent_wavevectors": 4, "frequency_cm-1": 53, "speed_km_per_s": 6.7, "lifetime_ps": 54, "percent_of_heat": 1.2}, {"branch": 3, "at": "q = (1/11, 1/21, 0)", "equivalent_wavevectors": 4, "frequency_cm-1": 56, "speed_km_per_s": 6.9, "lifetime_ps": 42, "percent_of_heat": 1.0}, {"branch": 3, "at": "q = (0, 0, 1/9)", "equivalent_wavevectors": 2, "frequency_cm-1": 47, "speed_km_per_s": 7.4, "lifetime_ps": 53, "percent_of_heat": 0.9}], "heat_capacity_weighted_anharmonic_linewidth_percent_of_frequency": 0.44, "cubic_forces_at_classical_thermal_displacements_percent_of_harmonic": 12, "four_phonon_percent_of_heat_carrying_phonons_scattering": 3, "tunnelling_percent_of_conductivity": 0}, "ground_state": {"method": "r²SCAN", "program": "dft", "energy_above_hull_meV_per_atom": 40, "magnetic_order": "none"}, "notes_on_the_results": {"notes": ["The direction of the lowest principal value lies 44° from the normal to b and c.", "The conductivity would be 3% higher without four-phonon scattering, and 3% lower in the relaxation-time approximation.", "Our own correction for the longest sound waves, which phono3py's mesh samples poorly, gives 9% of the conductivity.", "By the fitted force constants, the lowest optical mode at Γ is 160 cm⁻¹, moving the atoms mostly along b, with 100% of its kinetic energy on As; and the lowest mode of the waves that double the cell, at q = (0, 0, 1/2), is 87 cm⁻¹, moving the atoms mostly along b, with 66% of its kinetic energy on As and 32% on Ru (32% on Ru2). A mode can be low because its atoms are heavy, so these shares needn't show which atom is held most loosely.", "A separate calculation of its harmonic spectrum, by frozen waves, found no imaginary mode at its own wavevectors.", "The remaining notes are on the crystal's structure and ground state.", "Another structure of this formula, one from OQMD in space group Pmn2_1, lies 34 meV per atom below the crystal.", "In r²SCAN, a gap as narrow as this crystal's is often half the real one, or less."]}, "run_times": {"this_property": ["Drawing of randomly displaced supercells: 4 s on 4 vCPUs (AMD EPYC).", "r²SCAN single point, 218 runs: from 5 s (18 atoms, 4×4×4 k-mesh) to 67 s (30 atoms, 100 k-points) on 16 vCPUs, summing to 53 min.", "r²SCAN single point, 30 runs (18 atoms, 60 k-points): 28 to 62 s each on 4 vCPUs (Intel Xeon), summing to 20 min.", "r²SCAN DFPT permittivity and Born charges with their ground state (6 atoms, 240 k-points, further k-points of its own for the field's response): 62 s on 4 vCPUs (Intel Xeon 6975P-C).", "phono3py and FourPhonon, phonon Boltzmann transport with three-phonon scattering and randomly sampled four-phonon processes, after a fit of force constants to given forces (6 atoms, 2,079 three-phonon q-points): 5.1 min on 16 vCPUs (Intel Xeon).", "Together these used 17 vCPU-hours."]}}